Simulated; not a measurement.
{"formula": "NaSr2OsO6", "space_group": "P-1", "property": "band gap", "method": {"name": "HSE06, without phonons or spin–orbit coupling", "program": "dft", "known_error": "In our one test on a magnet of a 4d or 5d metal HSE06's gap was about 2 eV wider than the measured one, and in 44 magnetic insulators of 3d metals it missed by 0.7 eV on average."}, "notes": ["HSE06 with spin–orbit coupling isn't set up here for magnets.", "Spin–orbit coupling, which is left out, may change this gap.", "An atomic sphere holds only a third to three quarters of a 4d or 5d ion's spin.", "Coordinates of k are in the reciprocal axes of the conventional cell.", "The remaining notes are on the crystal's structure and ground state.", "The crystal's structure is within 0.1 Å of space group C2/m.", "Without a U, r²SCAN can turn an insulating oxide or halide with moments into a metal.", "The magnetic orders were compared without spin–orbit coupling, which is strong on Os, and can change which is lowest.", "r²SCAN can give a metal moments that are too large, or that the real one lacks, and can choose the wrong order."], "caution": "Some of these results are doubtful; see the notes after them.", "structure": {"cell": {"a": 5.66, "b": 5.678, "c": 5.759, "alpha": 60.54, "beta": 89.49, "gamma": 60.12}, "sites": [["Na", "1a", 0, 0, 0], ["Sr", "2i", 0.2432, 0.508, 0.7386], ["Os", "1f", 0.5, 0, 0.5], ["O", "2i", 0.2262, 0.9931, 0.3246], ["O", "2i", 0.2339, 0.4569, 0.3218], ["O", "2i", 0.3591, 0.9235, 0.8054]], "relaxed_in": "r²SCAN", "starting_structure": "a calculated one from the Alexandria database"}, "values": {"band_gap_eV": 0.75, "gap_type": "direct", "valence_top_at": "zone-boundary point k = (0, 0.5, 0)", "conduction_bottom_at": "zone-boundary point k = (0, 0.5, 0)", "least_direct_gap_eV": 0.75, "band_gap_with_spin_orbit_eV": null, "sizes_of_the_largest_moments_within_atomic_spheres_μB": {"Os": 0.43}}, "ground_state": {"method": "r²SCAN", "program": "dft", "energy_above_hull_meV_per_atom": 9, "band_gap_eV": 0.0, "band_gap_with_spin_orbit_eV": 0.0, "magnetic_order": "ferromagnetic"}, "notes_on_the_results": {"notes": ["Both edges belong to the majority spin.", "The valence bands are as high at a point near k = (0.07, 0.5, −0.07), to within 0.01 eV.", "HSE06 can hold up moments and open a false gap in a compound of a 4d or 5d metal that is really a metal, as many ruthenates and molybdates are.", "The structure was relaxed as a metal's, since r²SCAN leaves it no gap.", "The remaining notes are on the crystal's structure and ground state.", "The crystal's relaxation began in space group R-3 with 10 atoms in the primitive cell, and didn't keep that symmetry.", "The crystal lies 9 meV per atom above another structure of this formula, one from OQMD in space group P2_1/c."]}, "run_times": {"this_property": ["HSE06 single point with band energies, 3 runs (10 atoms, 5×5×5 k-mesh, spin-polarised): from 1.9 min to 2.4 min (both of those: bands at 18 k-points) on 16 vCPUs (Intel Xeon), summing to 6.7 min.", "PBEsol+U single point, 2 runs (10 atoms, 3×3×3 k-mesh, spin-polarised): 7 to 8 s each on 4 vCPUs (Intel Xeon).", "PBEsol+U search for the lowest filling of the orbitals (10 atoms, 3×3×3 k-mesh, spin-polarised, light settings): 1.8 min on 4 vCPUs (Intel Xeon).", "Together these used 1.9 vCPU-hours."]}}